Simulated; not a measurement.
{"formula": "Cs2Ni3Se4", "space_group": "Fmmm", "property": "large polarons", "method": {"name": "r²SCAN+rVV10, by Fröhlich's model and Feynman's solution of it, from the band masses, the Born charges and the vibrations at Γ, with the response to a field in r²SCAN", "program": "dft", "known_error": "In our tests on six simple semiconductors and halides, the electrons' coupling lay within 20% of the value that follows from measurements in five (listed by Devreese, arXiv:cond-mat/0004497) and was half of it in CuCl (whose measured phonon we took from memory), and holes, edges of d or f bands and compounds of Pb, Bi or Po weren't tested."}, "notes": ["Spin–orbit coupling is left out. Where an edge is made of the levels of Se, other than s levels, it can change that carrier's mass severalfold, and the other values change with the mass.", "Masses are in electron masses, at the polar phonons' energy from each band edge, and α is the Fröhlich coupling. The model leaves out short-range forces, which can trap a carrier whatever its α.", "Here k is in the reciprocal vectors of the cell that is given."], "caution": "Some of these results are doubtful; see the notes after them.", "values": {"electron_frohlich_coupling": null, "electron_polaron_binding_meV": null, "electron_polaron_mass_m_e": null, "hole_frohlich_coupling": null, "hole_polaron_binding_meV": null, "hole_polaron_mass_m_e": null, "mean_longitudinal_polar_phonon_meV": null}, "structure": {"cell": {"a": 6.156, "b": 10.51, "c": 14.463}, "sites": [["Cs", "8i", 0, 0, 0.34], ["Ni", "4a", 0, 0, 0], ["Ni", "8e", 0.25, 0.25, 0], ["Se", "16m", 0, 0.1676, 0.1046]], "relaxed_in": "r²SCAN+rVV10", "starting_structure": "a calculated one from the Materials Project"}, "ground_state": {"method": "r²SCAN+rVV10", "program": "dft", "energy_above_hull_meV_per_atom": 0, "magnetic_order": "none"}, "notes_on_the_results": {"notes": ["A polar vibration is so soft that the coupling depends on small errors in the forces. The lowest polar one lies at 58 cm⁻¹, and its kinetic energy is 65% Cs, 24% Se and 12% Ni. Adding (2.5 meV)² to the square of each vibration's energy changes the coupling by more than our limit of 8%.", "ε∞ is 7.04 and ε₀ is 9.07, and 1/ε∞ − 1/ε₀, as a mean over directions, is 0.0345. The longitudinal polar modes that screen most lie between 8 and 11 meV. Of all this, only ε∞ counts as a value.", "Electrons, at a point near k = (0.4, 0, 1): the conductivity mass is 1.0, and α uses ⟨√m⟩² = 1.2. Summed over the polar modes, α is 1.49, and with a mean phonon of 10 meV the length √(ħ/2mω) is 17.4 Å. The polaron is bound by 15.4 meV, and its mass is 1.4. With the band's anisotropy, the coupling is taken to add to the polaron's mass as α = 1.69 would in a round band. By direction and band, the masses run from about 0.48 to 2.5 or more, so one mass stands for them only roughly. None of these numbers for the electrons counts as a value, since they rest on that soft vibration, and since in r²SCAN+rVV10 another valley at a point near k = (0.18, 0.64, 1), or a flat stretch of the band, lies within 0.05 eV of their edge, and the model leaves that out.", "Holes, at a point near k = (0.68, 0, 0): the conductivity mass is 1.3, and α uses ⟨√m⟩² = 1.7. Summed over the polar modes, α is 1.92, and with a mean phonon of 10 meV the length √(ħ/2mω) is 15.2 Å. The polaron is bound by 19.6 meV, and its mass is 2.0. With the band's anisotropy, the coupling is taken to add to the polaron's mass as α = 2.26 would in a round band. By direction and band, the masses run from about 0.86 to 13 or more, so one mass stands for them only roughly. None of these numbers for the holes counts as a value, since they rest on that soft vibration.", "With so narrow a calculated gap, ε∞ and a light band's mass can be far off, and the polarons' values with them.", "The remaining notes are on the crystal's structure and ground state.", "At its size, the gap in r²SCAN+rVV10 is typically 20 to 40% too narrow, by our tests, and can be under half the real one."]}, "run_times": {"this_property": ["r²SCAN+rVV10 finite-difference Γ-point phonons with their ground state (9 atoms, 5×5×5 k-mesh): 92 s on 16 vCPUs (Intel Xeon).", "r²SCAN DFPT permittivity and Born charges with their ground state (9 atoms, 5×5×5 k-mesh, further k-points of its own for the field's response): 22 s on 16 vCPUs (AMD EPYC).", "r²SCAN+rVV10 single point with band energies, 2 runs (9 atoms, 5×5×5 k-mesh, bands at 99 k-points): 10 to 13 s each on 16 vCPUs (Intel Xeon).", "r²SCAN+rVV10 single point with band energies, 4 runs (9 atoms, 5×5×5 k-mesh): from 6 s (bands at 1 k-point) to 7 s (bands at 17 k-points) on 4 vCPUs (AMD EPYC), summing to 26 s.", "Together these used 38 vCPU-minutes."]}}